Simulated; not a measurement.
{"formula": "Fe4Rh5", "space_group": "I4/mmm", "property": "plasma frequency and Fermi velocity", "method": {"name": "r²SCAN", "program": "The DFT code and BoltzTraP2 26.3.1", "known_error": "In our tests on 28 metals, its plasma frequencies missed the measured ones by 13% in the median and were mostly too high, most of all in the magnets Fe and FeSn, at 1.7 and 2.6 times the measured."}, "notes": ["BoltzTraP2 interpolated the bands from 1170 irreducible k-points. The sums over the Fermi surface are at 300 K, without spin–orbit coupling. The plasma frequency is Drude's, unscreened. All electrons are taken to have one mean free path λ, which isn't calculated. Correlations that make electrons heavier are left out.", "These are the figures of the magnetic order that is given, and can change much with that order.", "The remaining notes are on the crystal's structure and ground state.", "r²SCAN puts the magnetic metals Cr, Fe and Co too low in energy beside many of their compounds, so one that has been made can seem unstable, most of all where that element is among its competing phases.", "r²SCAN can give a metal moments that are too large, or that the real one lacks, and can choose the wrong order."], "caution": "The crystal's structure or ground state is in some doubt; see the notes after the results.", "structure": {"cell": {"a": 7.944, "c": 3.811}, "sites": [["Fe", "8i", 0.3288, 0, 0], ["Rh", "2a", 0, 0, 0], ["Rh", "8h", 0.3319, 0.3319, 0]], "relaxed_in": "r²SCAN", "starting_structure": "a calculated one from the Alexandria database"}, "values": {"plasma_frequency_eV": 4.38, "rms_fermi_velocity_1e5_m_per_s": 3.47, "resistivity_times_mean_free_path_1e-16_ohm_m2": 10.3, "lowest_plasma_frequency_eV": 3.9, "highest_plasma_frequency_eV": 5.21, "resistivity_times_mean_free_path_along_best_axis_1e-16_ohm_m2": 7.51, "resistivity_times_mean_free_path_along_worst_axis_1e-16_ohm_m2": 12.7, "spin_polarisation_of_current_percent": 23}, "ground_state": {"method": "r²SCAN", "program": "dft", "energy_above_hull_meV_per_atom": 142, "magnetic_order": "ferromagnetic", "kind_of_order_is_decided_in_this_method": false}, "notes_on_the_results": {"notes": ["The plasma frequency is 3.90 eV in the ab plane and 5.21 along c, with a root mean square of 4.38.", "The resistivity times λ is 12.7 × 10⁻¹⁶ Ω m² in the ab plane and 7.51 along c, with a harmonic mean of 10.3.", "The mean plasma frequency is 3.44 eV for the majority spin and 2.71 eV for the minority spin, which add in squares. In these sums the two spins have 0.52 and 0.30 states per eV and atom, with root-mean-square velocities of 3.42 and 3.55 × 10⁵ m/s. With one relaxation time, the current's spin polarisation is 23%, in favour of the majority spin.", "The remaining notes are on the crystal's structure and ground state.", "The magnetic order is undecided, since the lowest states are too close to rank with confidence."]}, "run_times": {"this_property": ["r²SCAN single point with band energies, 10 runs (9 atoms, 1,296 k-points, spin-polarised): from 20 s (bands at 78 k-points) to 70 s (bands at 320 k-points) on 16 vCPUs, summing to 6.4 min.", "BoltzTraP2, band interpolation and Boltzmann transport, 4 runs (9 atoms, 18 bands): from 11 s (78 irreducible k-points) to 22 s (1,170 irreducible k-points) on 4 vCPUs (Intel Xeon), summing to 62 s.", "Together these used 1.8 vCPU-hours."]}}